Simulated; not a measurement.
{"formula": "IrVSe4", "space_group": "Cm", "property": "Mössbauer parameters", "of": {"nucleus": "193Ir"}, "method": {"name": "r²SCAN+rVV10", "program": "dft", "known_error": "These runs use's own PAW data, which differ from the ground state's."}, "notes": ["Spin–orbit coupling is left out, which can move the gradients at and beside Ir. In our tests it moved some heavy elements' by next to nothing, and Bi's in Bi₂Se₃ by over half."], "caution": "The crystal's structure or ground state is in some doubt; see the notes after the results.", "structure": {"cell": {"a": 13.05, "b": 3.512, "c": 5.777, "beta": 110.95}, "sites": [["Ir", "2a", 0, 0, 0], ["V", "2a", 0.4915, 0, 0.596], ["Se", "2a", 0.1021, 0, 0.4609], ["Se", "2a", 0.3931, 0, 0.1149], ["Se", "2a", 0.634, 0, 0.9801], ["Se", "2a", 0.8579, 0, 0.5812]], "relaxed_in": "r²SCAN+rVV10", "starting_structure": "a calculated one from the Alexandria database"}, "values": {"sites": {"Ir": {"isomer_shift_mm_per_s": -0.48, "quadrupole_splitting_mm_per_s": 1.53, "Vzz_1e21_V_per_m2": 9.77, "asymmetry": 0.32, "Vzz_axis": "at 16° to its shortest bond (to Se)"}}}, "ground_state": {"method": "r²SCAN+rVV10", "program": "dft", "energy_above_hull_meV_per_atom": 8, "magnetic_order": "none"}, "notes_on_the_results": {"notes": ["The parameters are for atoms at rest. Velocities are for the γ ray of 73 keV. The splitting has the sign of eQVzz, for the ground level's tabulated quadrupole moment Q of +751 mb (Stone, IAEA, INDC(NDS)-0833, 2021).", "By Löwdin's projections in the DFT code, Ir's d orbitals hold 7.85 electrons, and dxy + dx²−y² − (dxz + dyz)/2 − dz² is +0.13, with z along the axis of Vzz. These counts move charge from anions to cations, so they compare only between sites with like neighbours, and to about 0.03 electron. A positive imbalance makes Vzz more positive, but uneven p orbitals, which aren't counted, often outweigh it.", "The isomer shift is against Ir metal, from the density at the nucleus by a straight line that is fitted to the measured shifts of 7 sites. So few sites make the known error itself unsure, and five of them are complex ions, which we calculated in salts of our own choice.", "The remaining notes are on the crystal's structure and ground state.", "The ground state's bands, in r²SCAN+rVV10, touch or overlap only slightly, and that functional can close a real gap.", "Spin–orbit coupling takes the ground state's density of states at the Fermi level from 0.06 to 0.09 per eV per atom."]}, "run_times": {"this_property": ["r²SCAN+rVV10 single point with electric field gradients (6 atoms, 3,456 k-points): 72 s on 16 vCPUs (Intel Xeon).", "r²SCAN+rVV10 single point with electric field gradients on a coarser k-mesh as a check (6 atoms, 1,536 k-points): 2.5 min on 4 vCPUs (Intel Xeon).", "r²SCAN+rVV10 single point (6 atoms, 768 k-points): 20 s on 16 vCPUs (AMD EPYC).", "Together these used 34 vCPU-minutes."]}}